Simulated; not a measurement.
{"formula": "La8Ir4Pt", "space_group": "C2/m", "property": "magnetic ground state among collinear orders", "method": {"name": "r²SCAN", "program": "dft", "known_error": "On metals with no moment on V to Ni or in an f shell in our tests, it told rightly whether a magnet has a net moment or is an antiferromagnet in 4 of 7, gave moments to 7 of 18 that have no magnetic order, and made weak magnets' moments several times too large. Its competing phases and elements may have used any of our builds. Put on one zero, their energies agreed within 0.13 meV per atom in nine of ten, but about one magnetic run in fifty ended in another state."}, "notes": ["The values with spin–orbit coupling rest on a further run, with no atom moved and the spins started along c. All the others leave it out.", "The polarisation is averaged over about 0.1 eV.", "This is the lowest state found from eight collinear starts."], "caution": "Some of these results are doubtful; see the notes after them.", "values": {"magnetic_order": "ferromagnetic", "kind_of_order_is_decided_in_this_method": false, "net_moment_μB_per_formula_unit": 0.45, "magnetisation_T": 0.013, "spin_polarisation_at_fermi_level_percent": 2, "with_spin_orbit": {"net_spin_moment_μB_per_formula_unit": 0.62}, "without_it_on_the_same_k_points": {"net_spin_moment_μB_per_formula_unit": 0.67}}, "structure": {"cell": {"a": 17.928, "b": 4.267, "c": 13.034, "beta": 125.32}, "sites": [["La", "4i", 0.0616, 0, 0.6773], ["La", "4i", 0.1775, 0, 0.0349], ["La", "4i", 0.3023, 0, 0.4347], ["La", "4i", 0.4496, 0, 0.8048], ["Ir", "4i", 0.1234, 0, 0.3913], ["Ir", "4i", 0.3697, 0, 0.1476], ["Pt", "2a", 0, 0, 0]], "relaxed_in": "r²SCAN", "starting_structure": "a calculated one from the Alexandria database"}, "ground_state": {"method": "r²SCAN", "program": "dft", "energy_above_hull_meV_per_atom": 10}, "notes_on_the_results": {"notes": ["Its moments are too faint for the states to be ranked, so the kind of order isn't decided.", "The moment lies between the atoms. DFT often gives a metal weak moments that the real one lacks, so this one's may not be real.", "Its states at the Fermi level have no value with spin–orbit coupling, since the ground state and the further runs with it and without it don't all have the same net moment, which may or may not be the coupling's doing."]}}